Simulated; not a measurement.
{"step": "Ti(N(CH3)2)2* → Ti(CH3NCH2)(N(CH3)2)* + H*", "face": "C49-TiSi₂(021)", "about": "Part of a network of reactions for the thermal atomic layer deposition of TiSi2 on itself. The slab was cut from the crystal at rev-vdW-DF2's lattice (a = 3.537, b = 13.585, c = 3.572 Å), and is 8.6 Å thick, with its lowest 56% of atoms held and Si outermost. In rev-vdW-DF2 it had the lowest surface energy, by only 0.1%, of 34 endings of 9 low-index faces that aren't polar, each in its smallest cell, at chemical potentials midway between those of the film's equilibria with its two neighbouring solids. In rev-vdW-DF2's tests of this slab with Cl, CO and an adatom, a finer k-mesh than the energies' moved an energy of adsorption by up to 0.010 eV (0.7%), a wider cell (where the site was the same) by 0.01 eV (0.8%), and more held layers by 0.04 eV (3.3%), where the percentages are of those energies' mean size. By rev-vdW-DF2's static energies this ending would take up more Si even at the film's Si-poor limit, so a lone fragment here binds to a face that would probably be partly covered. The solid TiSi2 of a cycle's reactions is the usual form, against which this one's static energy is -0.015 eV an atom in rev-vdW-DF2. The film is taken to be this form of the crystal, though it may grow in another, or be amorphous.", "method": "Plane-wave PAW DFT in our DFT code. rev-vdW-DF2 made the structures and vibrations, from starts that learned potentials proposed, and r²SCAN+rVV10, optB88-vdW and RPBE are single points on those structures. optB88-vdW is close kin to rev-vdW-DF2, so their agreement shows little, and RPBE has no dispersion, so it binds large fragments too weakly. A star marks what is adsorbed. Each fragment is alone in its cell on a clean face, where a film that grows is crowded and rough. Energies are electronic, with no zero-point energy unless they say so. The slab is Ti30Si60, with its lowest 50 atoms held, in a cell of 1.36 nm² by 27.5 Å, with a dipole correction. Its k-mesh is 2×2 shifted for structures and 3×3 for energies, which are extrapolated from a Gaussian smearing of 0.2 eV. Each energy had a search for lower electronic states. rev-vdW-DF2's also tested for a magnet, and the other methods have spin only where it found one. Wavenumbers are with the slab held still, so by the reduced mass the stretch of a bond to one of its atoms is too low, by up to about half where that atom is much the lighter. Reactants and products are each at their lowest found, and apart, from runs that aren't among those timed here. Atoms count as bonded within 1.22 times the sum of their covalent radii plus 0.1 Å, and hollows of different stacking aren't told apart.", "search": "The learned potential PET-MAD began 18 scans and 40 guesses with the bonds half made, and refined the lowest, which it also tried at 24 other places. Another learned potential climbed from 32 copies of the lowest tops. DFT tried 3 of the lowest paths, and a lower one may exist. Moves between sites and conformers are taken to be faster than the step. One calculator jumped between all these structures, which is the likely cause of any warning on its trajectory's energy.", "known_errors": ["Against 15 barriers of small molecules on Ru, Rh, Ir and NiAl, derived from measurements (three are those of functionals that match molecular beams, one of them RPBE), the mean absolute error was 0.41 eV (46% of the mean size) in rev-vdW-DF2, 0.50 (55%) in r²SCAN+rVV10, 0.35 (39%) in optB88-vdW and 0.16 (18%) in RPBE. On average rev-vdW-DF2 put the 7 from the gas 0.56 eV (77%) too low, the 5 splittings on the surface 0.29 eV (31%) too low and the 3 recombinations 0.28 eV (22%) too high. In rev-vdW-DF2, 29 differences between them of over 0.2 eV (0.87 on average) were 58% off, and 86% had the right sign. So rev-vdW-DF2 missed our pass mark (0.2 eV and 25%, with differences under 50% off and 85% right in sign). RPBE met it. Trends between faces are barely tested. No measured case had a halogen, a precursor or a large ligand, or was on Mo or a silicide.", "In all 26 whole reactions that were checked against tabulated enthalpies (of metal halides, carbonyls and RuO₄), all four methods put the way from the gaseous precursor to the film too far uphill, by a mean 1.6 to 1.9 eV a molecule (47% to 57% of the mean size). Their spread doesn't show this error, and how it's shared among the steps is unknown.", "A random 162 steps were searched again on PET-MAD alone, about three times as hard and from another seed. In rev-vdW-DF2 its top was over 0.1 eV lower (about 14% of a typical barrier) in 24, and that much higher in 11. Only 10 of the lower ones were converged saddles that lead to the products, and those were at most 0.5 eV lower.", "As a test of the program alone, VASP made r²SCAN+rVV10 single points on the same structures for 1099 steps of smaller fragments without spin. Its barriers differed from our DFT code's by a mean 0.004 eV (0.6% of their mean size), and by at most 0.03."], "outcome": "The top is a saddle that was converged on DFT's forces, with a negative curvature along its mode. DFT relaxations from its two sides gave the structures before and after it. Those could stop at 0.05 eV/Å, so either may be a shelf and no true minimum.", "top_above_the_reactants_eV": {"rev-vdW-DF2": 0.84, "r²SCAN+rVV10": 0.88, "optB88-vdW": 0.94, "RPBE": 1.09, "range": "0.25 eV, 27% of their mean size (0.10 eV without RPBE)"}, "reaction_energy_eV": {"rev-vdW-DF2": -0.03, "r²SCAN+rVV10": -0.1, "optB88-vdW": 0.02, "RPBE": 0.08, "range": "0.18 eV, of values near zero (0.12 eV without RPBE)", "signs": "differ, but only by RPBE's"}, "rates": {"about": "By transition-state theory, at kT/h over the highest in free energy of the top and the two sides, with no tunnelling, diffusion or count of equivalent paths. Where two fragments meet, a constant is per site, and is to be multiplied by both coverages. The adsorbate's atoms vibrate harmonically on a rigid slab, with imaginary modes and those under 50 cm⁻¹ raised to that, which understates the entropy of what is loosely bound.", "°C": [200, 300, 400], "forward": {"rev-vdW-DF2_zero_point_change_to_the_top_eV": -0.14, "rev-vdW-DF2_prefactor_over_the_top_at_300_°C_per_s": "4.5e+11", "log10_rate_constant_per_s": {"rev-vdW-DF2": [4.2, 5.5, 6.4], "r²SCAN+rVV10": [3.8, 5.2, 6.2], "optB88-vdW": [3.1, 4.6, 5.7], "RPBE": [1.5, 3.2, 4.5], "range": [2.7, 2.3, 1.9], "range_without_RPBE": [1.1, 0.9, 0.7]}}, "backward": {"rev-vdW-DF2_zero_point_change_to_the_top_eV": 0.0, "rev-vdW-DF2_prefactor_over_the_top_at_300_°C_per_s": "2.5e+12", "log10_rate_constant_per_s": {"rev-vdW-DF2": [3.2, 4.8, 5.9], "r²SCAN+rVV10": [2.0, 3.8, 5.1], "optB88-vdW": [2.6, 4.4, 5.6], "RPBE": [1.6, 3.5, 4.8], "range": [1.6, 1.3, 1.1], "range_without_RPBE": [1.2, 1.0, 0.8]}}}, "in_rev-vdW-DF2": {"apart": {"Ti(N(CH3)2)2*": "Ti to 4 Si and 2 Ti; N to 1 Si", "Ti(CH3NCH2)(N(CH3)2)*": "Ti to 4 Si and 2 Ti; C to 1 Si; N to 1 Si", "H*": "H to 1 Si"}, "along_the_path": {"before": {"eV_against_the_top_on_the_structures_mesh": -0.78, "parting_C16–H19_Å": 1.1, "bonded": "Ti to 4 Si and 2 Ti; N to 1 Si (×2)"}, "top": {"eV_against_the_top_on_the_structures_mesh": 0.0, "parting_C16–H19_Å": 1.57, "bonded": "Ti to 4 Si and 2 Ti; N to 1 Si (×2); H to 1 Ti"}, "after": {"eV_against_the_top_on_the_structures_mesh": -0.16, "parting_C16–H19_Å": 2.14, "bonded": "Ti to 4 Si and 2 Ti; N to 1 Si (×2); H to 1 Ti"}}, "at_the_top": {"bonds_to_the_slab_Å": {"Ti1–Si(s)": [2.6, 2.77, 2.83, 2.94], "Ti1–Ti(s)": [2.72, 2.97], "N6–Si(s)": [1.92], "N15–Si(s)": [1.85], "H19–Ti(s)": [2.01]}, "own_bonds_Å": {"Ti1–N6": 2.17, "C2–N6": 1.47, "N6–C7": 1.48, "Ti1–N15": 2.14, "C11–N15": 1.47, "Ti1–C16": 2.2, "N15–C16": 1.43, "Ti1–H19": 1.79}, "bader_charge_e": -0.5, "bader_charges_e": {"Ti1": 1.29, "C2": 0.31, "N6": -1.34, "C7": 0.28, "C11": 0.32, "N15": -1.44, "C16": 0.14}, "work_function_eV": {"clean": 4.95, "with_it": 3.72}, "d_band_centre_of_the_bonded_atoms_when_clean_eV": 1.01, "largest_move_of_a_slab_atom_Å": 0.22, "wavenumbers_cm-1": "785i 89 92 113 124 149 166 183 202 216 236 254 264 271 278 295 368 402 439 482 510 751 872 887 920 1017 1045 1064 1070 1105 1108 1126 1166 1189 1201 1381 1391 1406 1417 1421 1425 1431 1437 1438 1449 1522 2891 2897 2902 2904 2950 2958 2967 2979 2989 3001 3003", "structure_Å": "Ti1 0.00 0.00 0.95; C2 2.28 1.36 2.78; H3 2.01 0.86 3.72; H4 2.77 2.33 3.02; H5 3.00 0.74 2.23; N6 1.08 1.59 1.95; C7 0.13 2.46 2.68; H8 -0.83 2.52 2.14; H9 -0.04 2.06 3.69; H10 0.53 3.49 2.77; C11 -1.14 -2.64 2.37; H12 -1.25 -2.01 3.26; H13 -0.85 -3.66 2.68; H14 -2.11 -2.68 1.85; N15 -0.12 -2.07 1.47; C16 1.07 -1.56 2.07; H17 1.98 -2.17 1.99; H18 0.90 -1.22 3.11; H19 1.64 -0.71 0.88; Si(s) -0.79 -0.58 -1.83; Ti(s) -0.90 1.95 -1.11; Ti(s) 1.77 -0.35 -1.09; Si(s) -2.57 0.02 -0.23; Si(s) -0.05 -2.46 -0.34; Si(s) 1.43 2.00 0.11"}}, "run_times": ["a search for a fragment's poses with the learned potential PET-MAD (109 atoms): 1,310 s on 16 vCPUs (Intel Xeon).", "a search for a step's saddles with the learned potential PET-MAD (109 atoms): 942 s on 16 vCPUs (Intel Xeon).", "rev-vdW-DF2 search for a saddle and its ends in our DFT code, with the learned potential PET-MAD choosing the steps (109 atoms): 928 s on 16 vCPUs (AMD EPYC).", "rev-vdW-DF2 relaxation of a slab in our DFT code (90 atoms): 52 s on 16 vCPUs (Intel Xeon).", "rev-vdW-DF2 single point on a slab in our DFT code, with a search for lower electronic states, 3 runs (90 to 109 atoms): 22 to 345 s each on 16 vCPUs (AMD EPYC).", "r²SCAN+rVV10 single point on a slab in our DFT code, with a search for lower electronic states, 2 runs (90 to 109 atoms): 124 to 153 s each on 16 vCPUs (AMD EPYC).", "optB88-vdW single point on a slab in our DFT code, with a search for lower electronic states, 2 runs (90 to 109 atoms): 50 to 68 s each on 16 vCPUs (AMD EPYC, Intel Xeon).", "RPBE single point on a slab in our DFT code, with a search for lower electronic states, 2 runs (90 to 109 atoms): 38 to 61 s each on 16 vCPUs (AMD EPYC).", "searches for saddles and their ends with a learned potential, and not DFT (109 atoms): 30 s on one shared H100.", "rev-vdW-DF2 force constants of an adsorbate by finite differences in our DFT code, 4 runs (109 atoms): 419 to 989 s each on 16 vCPUs (AMD EPYC, Intel Xeon)."]}